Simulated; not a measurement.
{"formula": "LaZnGeF", "space_group": "P4/nmm", "property": "plasma frequency and Fermi velocity", "method": {"name": "r²SCAN", "program": "The DFT code and BoltzTraP2 26.3.1", "known_error": "In our tests on 28 metals, its plasma frequencies missed the measured ones by 13% in the median and were mostly too high, most of all in the magnets Fe and FeSn, at 1.7 and 2.6 times the measured."}, "notes": ["The sums over the Fermi surface are at 300 K, without spin–orbit coupling. The plasma frequency is Drude's, unscreened. All electrons are taken to have one mean free path λ, which isn't calculated. Correlations that make electrons heavier are left out."], "caution": "Some of these results are doubtful; see the notes after them.", "structure": {"origin_choice": 2, "cell": {"a": 4.084, "c": 8.804}, "sites": [["La", "2c", 0.25, 0.25, 0.3193], ["Zn", "2a", 0.75, 0.25, 0], ["Ge", "2c", 0.25, 0.25, 0.8218], ["F", "2b", 0.75, 0.25, 0.5]], "relaxed_in": "r²SCAN", "starting_structure": "a calculated one from the Alexandria database"}, "values": {"plasma_frequency_eV": 1.66, "rms_fermi_velocity_1e5_m_per_s": 5.09, "resistivity_times_mean_free_path_1e-16_ohm_m2": 98.2, "lowest_plasma_frequency_eV": 0.48, "highest_plasma_frequency_eV": 2.0, "resistivity_times_mean_free_path_along_best_axis_1e-16_ohm_m2": 67.6, "resistivity_times_mean_free_path_along_worst_axis_1e-16_ohm_m2": null}, "ground_state": {"method": "r²SCAN", "program": "dft", "energy_above_hull_meV_per_atom": 0, "magnetic_order": "none"}, "notes_on_the_results": {"notes": ["The plasma frequency is 2.00 eV in the ab plane and 0.48 along c, with a root mean square of 1.66. On their own k-mesh, these sums have 0.075 states per eV and atom at the Fermi level.", "The resistivity times λ is 67.6 × 10⁻¹⁶ Ω m² in the ab plane and 1000 along c, with a harmonic mean of 98.2. A product of over 999 isn't given as a value, since it is only rough, and the k-mesh's noise can make it far too low.", "These figures aren't quite converged: between the two densest k-meshes that were used, the lowest, the middle and the highest plasma frequency differ by 0.03, 0.09 and 0.09 eV, and their root mean square by 5%.", "A check of the slopes at some points suggests that the interpolation makes the plasma frequency about 5% too low.", "The remaining notes are on the crystal's structure and ground state.", "The ground state's bands, in r²SCAN, touch or overlap only slightly, and that functional can close a real gap."]}, "run_times": {"this_property": ["r²SCAN single point with band energies, 2 runs (8 atoms, 294 k-points): 12 s (bands at 60 k-points) and 15 s (bands at 147 k-points) on 4 vCPUs (AMD EPYC).", "r²SCAN single point with band energies, 16 runs (8 atoms, 294 k-points): from 7 s (bands at 320 k-points) to 35 s (bands at 3,243 k-points) on 16 vCPUs (AMD EPYC), summing to 5.5 min.", "BoltzTraP2, band interpolation and Boltzmann transport, 5 runs (8 atoms, 4 bands): from 2 s (60 irreducible k-points) to 33 s (2,256 irreducible k-points) on 4 vCPUs (Intel Xeon), summing to 47 s.", "BoltzTraP2, band interpolation and Boltzmann transport, 2 runs (8 atoms, 4 bands): 3.2 min (6,060 irreducible k-points) and 23 min (16,215 irreducible k-points) on 32 vCPUs.", "Together these used 16 vCPU-hours."]}}